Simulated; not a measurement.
{"formula": "CaFeIr", "space_group": "Imma", "property": "Mössbauer parameters", "of": {"nucleus": "193Ir"}, "method": {"name": "r²SCAN", "program": "dft", "known_error": "These runs use the DFT code's usual PAW data, as the ground state did."}, "notes": ["The hyperfine field rests on the calculated magnetic order, leaves out its orbital and dipolar parts, which can be as large, and isn't given as a value. It has hardly been tested at this nucleus, and may be several times off.", "Spin–orbit coupling is left out, which can move the gradients at and beside Ir. In our tests it moved some heavy elements' by next to nothing, and Bi's in Bi₂Se₃ by over half.", "The gradients are those of the magnetic state, whose order, uneven filling of the orbitals or slight distortion can give a site a gradient or an asymmetry that the structure's symmetry forbids.", "A range runs over a site's atoms, which the magnetic state makes differ.", "The remaining notes are on the crystal's structure and ground state.", "r²SCAN puts the magnetic metals Cr, Fe and Co too low in energy beside many of their compounds, so one that has been made can seem unstable, most of all where that element is among its competing phases.", "r²SCAN can give a metal moments that are too large, or that the real one lacks, and can choose the wrong order."], "caution": "The crystal's structure or ground state is in some doubt; see the notes after the results.", "structure": {"cell": {"a": 5.186, "b": 5.569, "c": 7.213}, "sites": [["Ca", "4e", 0, 0.25, 0.629], ["Fe", "4c", 0.25, 0.25, 0.25], ["Ir", "4a", 0, 0, 0]], "relaxed_in": "r²SCAN", "starting_structure": "a calculated one from the Alexandria database"}, "values": {"sites": {"Ir": {"isomer_shift_mm_per_s": {"from": 1.31, "to": 1.48}, "quadrupole_splitting_mm_per_s": {"from": -4.79, "to": -4.19}, "Vzz_1e21_V_per_m2": {"from": -30.4, "to": -27.1}, "asymmetry": {"from": 0.15, "to": 0.38}, "contact_hyperfine_field_T": null}}}, "ground_state": {"method": "r²SCAN", "program": "dft", "energy_above_hull_meV_per_atom": 51, "magnetic_order": "antiferromagnetic"}, "notes_on_the_results": {"notes": ["The parameters are for atoms at rest. Velocities are for the γ ray of 73 keV. The splitting has the sign of eQVzz, for the ground level's tabulated quadrupole moment Q of +751 mb (Stone, IAEA, INDC(NDS)-0833, 2021).", "At Ir the calculation gives a contact hyperfine field of size 0.0 to 41.1 T.", "By Löwdin's projections in the DFT code, Ir's d orbitals hold 8.19 electrons, and dxy + dx²−y² − (dxz + dyz)/2 − dz² is +0.19, with z along the axis of Vzz. These counts move charge from anions to cations, so they compare only between sites with like neighbours, and to about 0.03 electron. A positive imbalance makes Vzz more positive, but uneven p orbitals, which aren't counted, often outweigh it.", "The isomer shift is against Ir metal, from the density at the nucleus by a straight line that is fitted to the measured shifts of 7 sites. So few sites make the known error itself unsure, and five of them are complex ions, which we calculated in salts of our own choice.", "The remaining notes are on the crystal's structure and ground state.", "In its magnetic order, a distortion strains the crystal by up to 0.7%, which is averaged out in the structure that is given."]}, "run_times": {"this_property": ["r²SCAN single point with electric field gradients (12 atoms, 864 k-points, spin-polarised): 6.5 min on 16 vCPUs (Intel Xeon).", "r²SCAN single point with electric field gradients on a coarser k-mesh as a check (12 atoms, 480 k-points, spin-polarised): 1.8 min on 16 vCPUs (Intel Xeon).", "r²SCAN single point (12 atoms, 500 k-points, spin-polarised): 75 s on 16 vCPUs (Intel Xeon).", "Together these used 2.6 vCPU-hours."]}}